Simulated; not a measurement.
{"formula": "Na5OsO6", "space_group": "C2/m", "property": "magnetic ordering temperature, exchange couplings and magnons", "method": {"name": "r²SCAN fit to collinear orders' energies, with a classical Monte Carlo", "program": "The DFT code and UppASD 6.0.2", "known_error": "On insulators in our tests, it came within a quarter of the measured ordering temperature for 8 of 17, and was mostly too high."}, "notes": ["These values belong to the calculated collinear order, which may well not be the real one, and another order would have others.", "The couplings are from the energies of collinear orders, with the relaxed crystal held. 10 runs were made, in cells of up to 24 atoms. The k-meshes have 64 to 90 points.", "They are fitted to E = −Σ J e·e over pairs of unit vectors, so a positive J favours parallel spins. There are 5 couplings, out to 7.2 Å, which take in those of longer bonds. They have as many terms as there are energies, so nothing tests the fit.", "The magnons are from linear spin-wave theory without anisotropy.", "The Curie–Weiss temperature is much rougher than an ordering temperature, and can have the wrong sign where couplings compete.", "A coupling's neighbours are the number of such pairs that an atom of its first site has, on average.", "With the same couplings, quantum spins S would have mean-field and Curie–Weiss temperatures (S + 1)/S times as large as these classical ones.", "The values leave out spin–orbit coupling.", "The remaining notes are on the crystal's structure and ground state.", "The magnetic orders were compared without spin–orbit coupling, which is strong on Os, and can change which is lowest.", "r²SCAN can choose the wrong magnetic order, or give one to a crystal that really has none."], "caution": "The crystal's structure or ground state is in some doubt; see the notes after the results.", "structure": {"cell": {"a": 5.637, "b": 9.681, "c": 5.546, "beta": 110.55}, "sites": [["Na", "2a", 0, 0, 0], ["Na", "4g", 0, 0.3234, 0], ["Na", "4h", 0, 0.1676, 0.5], ["Os", "2d", 0, 0.5, 0.5], ["O", "4i", 0.2998, 0, 0.7033], ["O", "8j", 0.2116, 0.3595, 0.717]], "relaxed_in": "r²SCAN", "starting_structure": "a calculated one from the Materials Project"}, "values": {"neel_temperature_K": 54, "mean_field_temperature_K": 75, "curie_weiss_temperature_K": 39, "model_keeps_the_order": true, "magnon_bandwidth_meV": 66, "fastest_magnon_speed_km_per_s": 12, "slowest_magnon_speed_km_per_s": 5.1, "mean_spins_with_what_they_induce_μB": {"Os": 1.0}, "chief_couplings": [{"pair": "Os–Os", "distance_Å": 5.55, "neighbours": 2, "spins": "opposed", "J_meV": 0.04}, {"pair": "Os–Os", "distance_Å": 5.6, "neighbours": 4, "spins": "parallel", "J_meV": 3.51}, {"pair": "Os–Os", "distance_Å": 5.64, "neighbours": 2, "spins": "parallel", "J_meV": 0.36}, {"pair": "Os–Os", "distance_Å": 6.37, "neighbours": 2, "spins": "opposed", "J_meV": -2.53}, {"pair": "Os–Os", "distance_Å": 7.15, "neighbours": 4, "spins": "opposed", "J_meV": 0.08}]}, "ground_state": {"method": "r²SCAN", "program": "dft", "energy_above_hull_meV_per_atom": 0, "magnetic_order": "antiferromagnetic"}, "notes_on_the_results": {"notes": ["All of one atom's couplings add up to: Os +19.4 meV. In such a sum each counts as positive where it favours this order. In the model, parallel spins lie 4.7 meV per spin above this order, with the structure held.", "In the model this order is stable against every small turn, so no spiral, canting or other order lies lower.", "The remaining notes are on the crystal's structure and ground state.", "Without a U, the gap in r²SCAN of a compound with moments on an open d shell can be several times too narrow."]}, "run_times": {"this_property": ["r²SCAN single point, 10 runs (24 atoms, spin-polarised): from 8 s to 18 s (both of those: 75 k-points) on 16 vCPUs (AMD EPYC), summing to 2.2 min.", "UppASD, classical Heisenberg Monte Carlo temperature scan with the model's ground state and spin waves (2 spins and 14 couplings per cell, supercells of some thousands of spins): 13 s on 16 vCPUs (Intel Xeon).", "Together these used 39 vCPU-minutes."]}}